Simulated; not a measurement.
{"formula": "C28H24O4", "space_group": "P-1", "property": "orbital make-up of the electronic states", "method": {"name": "r²SCAN+rVV10, with Löwdin's projections of the states", "program": "our DFT code", "known_error": "In our tests on 61 crystals, our DFT code and VASP agreed within 0.05 eV on a centre and 1 point on a share nine times in ten, but another choice of orbitals often changes a share by 10 to 60% of itself, and typically moves a centre by 0.1 eV, or by 0.3 for an early metal's d and 0.7 for a metal's p."}, "notes": ["Our DFT code projects the states on free atoms' orbitals, made orthogonal by Löwdin's method, and our own script averages over energy, so counts and shares are approximate.", "A shell's centre is the mean energy of the middle 80% of its filled states, over all its element's atoms, and its marks are the means around their 10% and 90% points. Its count includes its share of the bonds, so a formally empty shell has one too.", "What a shell has below the lowest energy that is counted, as in the 2s bands of N, O and F, is left out, so its count can be short.", "Energies are from the valence-band top, and states are counted down to −12 eV. A shell may have gaps between its marks, so its centre is a mean and needn't be a level. Weight in a distant band can pull a mark far out, and the centre too.", "The shares of the highest filled and the lowest empty state are means over any states that are degenerate with them. Those within 0.3 eV can differ, since a flatter band nearby can outweigh that state.", "The rest of the states lies in shells that aren't named, such as most elements' outer s, or in no orbital, as between the atoms.", "The remaining notes are on the crystal's structure and ground state.", "In a crystal of molecules, the gap in r²SCAN+rVV10 was typically 35 to 45% narrower than by G₀W₀ in our tests."], "structure": {"cell": {"a": 5.416, "b": 8.101, "c": 12.174, "alpha": 87.59, "beta": 79.99, "gamma": 86.54}, "sites": [["C", "2i", 0.0246, 0.3202, 0.3501], ["C", "2i", 0.0194, 0.3148, 0.1414], ["C", "2i", 0.0651, 0.7324, 0.7412], ["C", "2i", 0.1389, 0.7369, 0.9398], ["C", "2i", 0.2171, 0.4348, 0.3638], ["C", "2i", 0.26, 0.8407, 0.699], ["C", "2i", 0.2791, 0.8502, 0.5854], ["C", "2i", 0.281, 0.8945, 0.3137], ["C", "2i", 0.2888, 0.2981, 0.7662], ["C", "2i", 0.3197, 0.838, 0.2055], ["C", "2i", 0.3262, 0.2403, 0.6584], ["C", "2i", 0.4353, 0.9322, 0.4935], ["C", "2i", 0.4597, 0.8581, 0.382], ["C", "2i", 0.4646, 0.2582, 0.8353], ["H", "2i", 0.0625, 0.692, 0.0234], ["H", "2i", 0.1479, 0.8718, 0.9375], ["H", "2i", 0.1317, 0.5535, 0.3947], ["H", "2i", 0.1134, 0.97, 0.3445], ["H", "2i", 0.1199, 0.3731, 0.7963], ["H", "2i", 0.1799, 0.8695, 0.1531], ["H", "2i", 0.185, 0.2663, 0.606], ["H", "2i", 0.3313, 0.3841, 0.4241], ["H", "2i", 0.332, 0.6858, 0.9165], ["H", "2i", 0.337, 0.4577, 0.2839], ["H", "2i", 0.373, 0.9026, 0.7473], ["H", "2i", 0.4343, 0.3036, 0.9195], ["O", "2i", 0.1049, 0.7486, 0.556], ["O", "2i", 0.2059, 0.3946, 0.1107]], "relaxed_in": "r²SCAN+rVV10", "starting_structure": "a measured one from the Crystallography Open Database"}, "values": {"filled_shells": {"C 2p": {"electrons_per_atom": 2.8, "centre_eV": -5.35, "lower_mark_eV": -9.7, "upper_mark_eV": -1.6}, "H 1s": {"electrons_per_atom": 0.7, "centre_eV": -5.96, "lower_mark_eV": -9.8, "upper_mark_eV": -3.7}, "O 2p": {"electrons_per_atom": 4.4, "centre_eV": -4.95, "lower_mark_eV": -9.0, "upper_mark_eV": -1.1}}, "shares_within_0.3_eV_of_the_valence_band_top_percent": {"C 2p": 92, "O 2p": 3, "H 1s": 3, "the rest": 1}, "shares_within_0.3_eV_of_the_conduction_band_bottom_percent": {"C 2p": 82, "O 2p": 11, "H 1s": 3, "the rest": 4}, "shares_of_the_highest_filled_state_percent": {"C 2p": 92, "H 1s": 4, "O 2p": 3, "the rest": 1}, "shares_of_the_lowest_empty_state_percent": {"C 2p": 83, "O 2p": 9, "H 1s": 4, "the rest": 5}}, "ground_state": {"method": "r²SCAN+rVV10", "program": "our DFT code", "energy_above_hull_meV_per_atom": 204, "magnetic_order": "none"}, "notes_on_the_results": {"notes": ["The remaining notes are on the crystal's structure and ground state.", "Its volume ends 7% smaller than in the measured structure from which it began. The calculation leaves out thermal and zero-point expansion."]}, "run_times": {"this_property": ["Our DFT code, r²SCAN+rVV10 single point with density of states (56 atoms, 45 k-points, 385-point k-mesh for the density of states): 2.9 min on 16 vCPUs (Intel Xeon)."]}}